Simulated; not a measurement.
{"material": "amorphous SiO₂/largely crystalline HfO₂ with an oxide layer of 75% Sr and 25% Ba", "family": "dipole layers between amorphous silica and largely crystalline hafnia", "design": {"dopant": "Ba", "codopant": "Sr", "share": 75}, "added_cations_1e14_per_cm2": {"Ba": 1.81, "Sr": 5.44}, "method": "Learned potentials made this structure. NEP89 quenched the two films, and PET-MAD relaxed them, and then, with every mass set to 25 u, melted the middle of the stack at 5000 K, held it at 3200 K for 4.5 ps, cooled it to 1400 K in 9 ps and then to 100 K, and relaxed it. r²SCAN at 500 eV (PAW, Γ point, dipole correction) then relaxed it for up to 12 steps, towards 0.12 eV/Å. Atoms tagged 0 stayed where the potentials put them, and those tagged 2 moved as one body. The undoped stacks' and crystalline oxides' values were calculated beforehand in the DFT code, with the same PAW files. A threshold shift is the vacuum step of a blank, which is the same stack with a layer of HfO₂, less this stack's.", "check_against_measurements": "This method missed its check: for six elements, differences between mean shifts were 0.32 V off, where 0.25 was allowed and predicting no change gives 0.44. That supports a large change's direction, and not its size. The other quantities are unchecked. No measured shift was compared for Ba. Measured with Sr alone, in other stacks: the most negative of five caps of unknown dose (Kirsch et al., Applied Physics Letters, 2008), whose shifts were 0.25 to 0.6 V in size (Sivasubramani et al., VLSI Symposium 2007).", "limits": "There is no silicon channel, gate metal or fixed charge, and the layer was put at the interface by hand. The potentials have no explicit long-range electrostatics. PET-MAD's energies favour large dipoles more than r²SCAN's do, so it probably exaggerates differences between layers. The slab's free faces can set its gap. The melt's height is fixed by an assumed volume for each oxide, which the added thickness mostly repeats.", "note": "This is one small glass. Its step scatters from glass to glass by 0.6 to 1.2 V, depending on the layer, so only the mean of many is a prediction. A state's shares are as the DFT code divides it among the atoms, and another division would give other shares.", "zero_of_the_shifts": "The blank only adds HfO₂ to HfO₂, which should shift nothing, yet its vacuum step lies 0.26 ± 0.05 V from that of the stack with no layer, for an unknown cause. So the zero of these shifts is unsure by about that much, and those from the blank were mostly more negative than the measured ones.", "threshold_shift_of_all_cells_V": {"mean": -1.08, "standard_error": 0.088, "cells": 127, "mean_from_the_stack_with_no_layer": -0.823}, "r2SCAN": {"vacuum_step_hafnia_less_silica_eV": 0.204, "slab_gap_eV": 4.01, "highest_filled_state_shares": {"O": 0.95, "Si": 0.0, "Hf": 0.04, "Sr": 0.0, "Ba": 0.0}, "lowest_empty_state_shares": {"O": 0.72, "Si": 0.18, "Hf": 0.01, "Sr": 0.09, "Ba": 0.01}, "threshold_shift_V": -2.148, "largest_force_left_eV_per_angstrom": 0.056, "dopants": {"Ba": {"effective_coordination_number": 5.98, "oxygen_bond_angstrom": 2.777, "share_of_its_oxygens_on_Si": 0.62, "share_of_its_oxygens_on_Hf": 0.46}, "Sr": {"effective_coordination_number": 5.38, "oxygen_bond_angstrom": 2.465, "share_of_its_oxygens_on_Si": 0.65, "share_of_its_oxygens_on_Hf": 0.42}}, "Si_O_Si_bridges": 42, "oxygens_on_one_Si": 12, "O_O_bonds": 0}, "structure_from_the_learned_potentials": {"cell_angstrom": [10.5, 10.5, 29.0], "elements": "O O O O O Si Si O Si Si Si Si O O O O O O Si O O O Si O Si Si O Si Si O O O O O O Si O O O O Si O O O O Si Si Si O O O Si Si Si O O O O O O O Si O O O Si O O Si Si O O Hf Hf O Hf Hf O Hf O O O O O Hf O O O O Hf O O Hf Hf Hf Hf Hf O Hf O O Hf Hf O O O O O O O O Hf O O Hf O Hf O O O O O Hf O O Hf O O O O O Hf O O O O Hf O Hf O O O Hf O Sr Sr Sr Ba O Sr O O O Sr O O Ba Sr O O", "tags": "1110001010101101001111000100110001011100111010110101001111011100011100002121211222111211111221211111222121112222222222212111111221222111211212221111111111111111", "positions_angstrom": [[5.38, 2.625, 9.666], [1.25, 7.943, 9.535], [7.274, 1.008, 13.83], [3.056, 2.138, 5.166], [9.836, 2.84, 7.459], [6.588, 8.017, 8.416], [8.399, 7.984, 10.793], [6.633, 6.939, 7.212], [2.798, 8.247, 9.235], [5.746, 5.693, 6.724], [5.631, 5.713, 15.312], [9.728, 3.36, 5.904], [9.022, 9.456, 10.348], [2.317, 5.146, 13.245], [7.892, 8.933, 8.261], [3.302, 3.816, 15.298], [4.562, 0.267, 6.333], [6.863, 2.815, 7.399], [8.964, 4.456, 12.307], [1.071, 2.137, 12.207], [6.277, 4.427, 15.926], [6.884, 7.569, 9.962], [1.737, 2.535, 6.0], [1.404, 1.349, 7.076], [3.181, 6.99, 6.579], [0.458, 6.526, 9.764], [0.522, 5.616, 8.408], [4.098, 9.515, 7.2], [7.984, 1.846, 12.715], [6.851, 2.186, 11.603], [2.936, 9.624, 8.352], [5.341, 8.984, 8.089], [10.031, 4.957, 6.03], [9.226, 1.158, 11.87], [1.696, 6.51, 6.178], [10.36, 2.169, 11.189], [3.715, 8.434, 10.574], [1.071, 7.541, 13.044], [3.284, 7.019, 8.214], [5.412, 4.876, 8.085], [3.616, 4.33, 13.722], [0.434, 1.72, 9.651], [4.862, 5.431, 13.868], [1.871, 3.975, 6.768], [4.001, 3.038, 12.917], [6.883, 3.196, 5.804], [1.067, 6.034, 12.615], [3.269, 4.869, 16.566], [3.531, 8.483, 6.077], [10.223, 5.184, 13.094], [0.426, 2.668, 5.044], [4.213, 9.604, 11.691], [5.512, 3.273, 8.199], [0.095, 1.511, 8.031], [9.444, 6.878, 10.197], [9.609, 3.607, 11.032], [1.208, 5.761, 10.981], [7.986, 8.056, 12.307], [6.562, 4.777, 5.675], [7.299, 0.754, 9.415], [6.61, 7.016, 15.309], [8.466, 10.195, 9.018], [9.449, 0.382, 7.934], [4.343, 6.039, 5.999], [8.344, 2.953, 5.196], [6.201, 1.384, 10.396], [5.046, 0.305, 10.795], [5.152, 8.878, 12.736], [0.892, 5.282, 6.87], [4.426, 1.811, 5.957], [4.299, 2.592, 7.38], [5.72, 2.302, 5.109], [7.385, 1.633, 23.526], [0.432, 2.438, 19.823], [2.132, 0.49, 23.945], [0.5, 8.29, 19.739], [3.885, 1.64, 23.526], [5.693, 1.494, 19.654], [9.452, 0.154, 17.396], [2.13, 5.743, 23.953], [0.382, 2.893, 21.947], [9.132, 8.183, 23.895], [9.001, 8.957, 16.126], [2.469, 7.043, 19.325], [3.987, 2.642, 19.692], [5.637, 0.489, 23.949], [5.545, 3.931, 20.309], [3.878, 9.436, 18.172], [3.971, 1.536, 17.859], [7.545, 2.372, 19.839], [9.099, 8.938, 20.149], [0.38, 5.418, 22.139], [3.88, 6.893, 23.523], [2.263, 0.319, 17.851], [9.133, 9.551, 22.417], [8.049, 7.382, 16.737], [7.152, 8.134, 19.825], [9.108, 4.023, 20.345], [9.108, 4.97, 18.517], [7.848, 6.576, 18.669], [9.13, 5.741, 23.956], [0.382, 1.636, 23.526], [5.634, 9.554, 22.42], [7.659, 0.878, 18.082], [5.632, 5.745, 23.953], [2.133, 9.36, 20.354], [7.657, 3.587, 18.229], [2.262, 1.53, 19.8], [7.385, 0.168, 22.128], [5.632, 2.931, 23.9], [9.133, 2.928, 23.909], [2.132, 9.557, 22.417], [2.129, 8.184, 23.889], [0.382, 8.144, 21.936], [7.383, 6.89, 23.525], [0.382, 0.171, 22.131], [9.132, 4.3, 22.434], [7.392, 2.891, 21.947], [5.629, 8.185, 23.895], [5.445, 7.001, 19.836], [3.883, 8.145, 21.937], [1.8, 5.45, 16.728], [1.709, 5.317, 18.807], [0.298, 3.862, 18.282], [0.483, 1.365, 18.014], [5.646, 0.098, 18.021], [9.131, 5.703, 16.592], [7.387, 8.14, 21.939], [3.881, 5.417, 22.14], [6.851, 8.764, 17.893], [3.886, 0.171, 22.133], [5.632, 4.305, 22.431], [2.134, 2.931, 23.901], [2.135, 0.38, 15.895], [9.265, 1.405, 20.075], [9.484, 1.248, 15.813], [0.381, 6.892, 23.523], [2.128, 4.07, 20.298], [3.926, 8.307, 19.841], [9.131, 0.484, 23.947], [5.682, 9.497, 20.262], [7.384, 5.417, 22.139], [2.13, 4.304, 22.43], [3.884, 2.893, 21.944], [5.787, 5.21, 18.399], [3.026, 2.019, 10.979], [4.016, 1.122, 14.675], [0.686, 9.891, 13.765], [5.759, 0.331, 16.08], [7.003, 9.27, 14.219], [4.359, 6.061, 16.326], [7.679, 5.254, 11.958], [8.584, 3.224, 13.406], [7.292, 2.298, 15.945], [0.581, 9.338, 18.06], [3.549, 4.231, 18.06], [0.258, 3.493, 15.423], [5.857, 6.629, 11.941], [0.007, 6.383, 19.208], [3.033, 10.458, 12.361]]}, "structure_after_r2SCAN": {"cell_angstrom": [10.5, 10.5, 29.0], "elements": "O O O O O Si Si O Si Si Si Si O O O O O O Si O O O Si O Si Si O Si Si O O O O O O Si O O O O Si O O O O Si Si Si O O O Si Si Si O O O O O O O Si O O O Si O O Si Si O O Hf Hf O Hf Hf O Hf O O O O O Hf O O O O Hf O O Hf Hf Hf Hf Hf O Hf O O Hf Hf O O O O O O O O Hf O O Hf O Hf O O O O O Hf O O Hf O O O O O Hf O O O O Hf O Hf O O O Hf O Sr Sr Sr Ba O Sr O O O Sr O O Ba Sr O O", "tags": "1110001010101101001111000100110001011100111010110101001111011100011100002121211222111211111221211111222121112222222222212111111221222111211212221111111111111111", "positions_angstrom": [[5.37, 2.584, 9.643], [1.28, 7.91, 9.592], [7.397, 0.691, 13.649], [3.056, 2.138, 5.166], [9.836, 2.84, 7.459], [6.588, 8.017, 8.416], [8.41, 7.928, 10.759], [6.633, 6.939, 7.212], [2.814, 8.228, 9.24], [5.746, 5.693, 6.724], [5.709, 5.195, 15.065], [9.728, 3.36, 5.904], [9.028, 9.402, 10.326], [2.347, 4.754, 13.094], [7.892, 8.933, 8.261], [3.39, 3.311, 15.022], [4.562, 0.267, 6.333], [6.863, 2.815, 7.399], [8.953, 4.326, 12.282], [1.07, 2.174, 12.165], [6.35, 3.886, 15.638], [6.894, 7.529, 9.946], [1.737, 2.535, 6.0], [1.404, 1.349, 7.076], [3.181, 6.99, 6.579], [0.482, 6.484, 9.782], [0.522, 5.616, 8.408], [4.098, 9.515, 7.2], [8.028, 1.662, 12.607], [6.86, 2.111, 11.58], [2.936, 9.624, 8.352], [5.341, 8.984, 8.089], [10.031, 4.957, 6.03], [9.266, 1.08, 11.695], [1.696, 6.51, 6.178], [10.372, 2.159, 11.141], [3.801, 8.338, 10.52], [1.267, 7.233, 13.055], [3.284, 7.019, 8.214], [5.412, 4.876, 8.085], [3.662, 3.908, 13.471], [0.488, 1.714, 9.615], [4.903, 5.005, 13.629], [1.871, 3.975, 6.768], [4.05, 2.659, 12.614], [6.883, 3.196, 5.804], [1.148, 5.756, 12.569], [3.358, 4.325, 16.32], [3.531, 8.483, 6.077], [10.249, 5.007, 13.04], [0.426, 2.668, 5.044], [4.235, 9.512, 11.646], [5.512, 3.273, 8.199], [0.095, 1.511, 8.031], [9.463, 6.833, 10.176], [9.57, 3.558, 10.943], [1.229, 5.618, 10.917], [8.033, 7.95, 12.278], [6.562, 4.777, 5.675], [7.285, 0.731, 9.387], [6.701, 6.487, 15.025], [8.468, 10.187, 9.026], [9.449, 0.382, 7.934], [4.343, 6.039, 5.999], [8.344, 2.953, 5.196], [6.175, 1.337, 10.382], [5.05, 0.221, 10.744], [5.172, 8.852, 12.736], [0.892, 5.282, 6.87], [4.426, 1.811, 5.957], [4.299, 2.592, 7.38], [5.72, 2.302, 5.109], [7.486, 0.893, 23.266], [0.519, 1.762, 19.564], [2.233, -0.25, 23.685], [0.61, 7.587, 19.491], [3.986, 0.9, 23.266], [5.774, 0.804, 19.45], [9.546, -0.489, 17.236], [2.23, 5.003, 23.693], [0.483, 2.153, 21.687], [9.233, 7.443, 23.635], [9.136, 8.323, 15.925], [2.556, 6.36, 19.057], [4.064, 1.961, 19.47], [5.738, -0.251, 23.689], [5.631, 3.239, 20.047], [3.986, 8.759, 17.918], [4.052, 0.883, 17.657], [7.635, 1.679, 19.594], [9.202, 8.24, 19.883], [0.481, 4.678, 21.879], [3.981, 6.153, 23.263], [2.358, -0.358, 17.664], [9.234, 8.811, 22.156], [8.171, 6.732, 16.457], [7.256, 7.468, 19.549], [9.224, 3.299, 20.073], [9.198, 4.305, 18.273], [7.948, 5.92, 18.382], [9.231, 5.001, 23.696], [0.482, 0.896, 23.266], [5.735, 8.814, 22.16], [7.728, 0.237, 17.87], [5.733, 5.005, 23.692], [2.241, 8.662, 20.087], [7.719, 2.947, 18.005], [2.345, 0.83, 19.58], [7.486, -0.572, 21.868], [5.733, 2.192, 23.64], [9.234, 2.188, 23.648], [2.232, 8.817, 22.157], [2.23, 7.444, 23.629], [0.482, 7.404, 21.676], [7.484, 6.15, 23.265], [0.482, -0.569, 21.87], [9.233, 3.56, 22.174], [7.493, 2.151, 21.687], [5.729, 7.446, 23.635], [5.557, 6.325, 19.564], [3.984, 7.405, 21.677], [1.881, 4.892, 16.484], [1.792, 4.633, 18.555], [0.386, 3.201, 17.993], [0.588, 0.697, 17.786], [5.72, -0.54, 17.817], [9.223, 5.022, 16.326], [7.488, 7.4, 21.679], [3.982, 4.678, 21.88], [6.965, 8.126, 17.607], [3.987, -0.569, 21.873], [5.733, 3.566, 22.171], [2.235, 2.191, 23.64], [2.241, -0.213, 15.709], [9.364, 0.696, 19.789], [9.556, 0.586, 15.628], [0.481, 6.152, 23.262], [2.231, 3.367, 20.025], [4.022, 7.607, 19.581], [9.232, -0.256, 23.686], [5.78, 8.804, 19.991], [7.485, 4.677, 21.879], [2.23, 3.564, 22.169], [3.985, 2.153, 21.684], [5.868, 4.544, 18.154], [2.919, 1.76, 10.78], [4.061, 0.692, 14.517], [0.642, 9.483, 13.804], [5.837, -0.158, 15.887], [7.096, 8.993, 14.282], [4.454, 5.52, 16.112], [7.674, 5.15, 11.989], [8.627, 3.027, 13.325], [7.405, 1.772, 15.836], [0.676, 8.665, 17.83], [3.632, 3.602, 17.765], [0.334, 3.062, 15.133], [5.89, 6.575, 11.998], [0.092, 5.683, 18.992], [2.96, 10.282, 12.219]]}, "run_times": ["melt and quench of 2 cells with the learned potential PET-MAD, 64 runs (160 atoms): 2,636 to 7,212 s each on 4 vCPUs (AMD EPYC, Intel Xeon).", "r²SCAN relaxation, 127 runs (160 atoms): 93 to 1,221 s each on 16 vCPUs (AMD EPYC, Intel Xeon).", "HSE06 single point, 4 runs (160 atoms): 686 to 1,504 s each on 16 vCPUs (AMD EPYC, Intel Xeon)."]}